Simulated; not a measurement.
{"formula": "TlInTe2", "space_group": "I4/mcm", "property": "relaxed structure and ground state", "method": {"name": "RPBE", "program": "dft", "in_general": "The crystal is relaxed with density functional theory in a plane-wave PAW code, using RPBE, a GGA functional, with spin. DFT starts from a learned potential's guess (PET-MAD or PET-OMat) where that lies near the starting structure, and from the starting structure too where the guess goes far. A few collinear magnetic orders are tried wherever a moment survives, and the relaxation keeps the starting symmetry unless such an order lowers it. All this is at 0 K, for perfectly ordered crystals, without zero-point energy, spin–orbit coupling, a Hubbard U or long-range dispersion forces.", "caveats": ["Spin–orbit coupling, which is left out, may narrow or close this gap. In our tests on 202 insulators with thallium, pooled over methods from PBE and r²SCAN to hybrids and G₀W₀, it took 0.15 eV off the gap in the median, and up to 1.0."]}, "structure": {"cell": {"a": 9.006, "c": 7.466}, "sites": [["Tl", "4a", 0, 0, 0.25], ["In", "4b", 0, 0.5, 0.25], ["Te", "8h", 0.1723, 0.6723, 0]], "relaxed_in": "RPBE", "starting_structure": "a measured one from the Crystallography Open Database", "before_relaxation": {"space_group": "I4/mcm", "cell": {"a": 8.478, "c": 7.185}, "sites": [["Tl", "4a", 0, 0, 0.25], ["In", "4b", 0, 0.5, 0.25], ["Te", "8h", 0.18, 0.68, 0]]}}, "values": {"volume_Å3_per_atom": 37.85, "density_g_per_cm3": 6.3, "formation_energy_eV_per_atom": -0.392, "band_gap_eV": 0.97, "least_direct_gap_eV": 1.02, "magnetic_order": "none"}, "measured": ["Measured at an unlisted temperature: a = 8.478 Å and c = 7.185 Å (Banys et al., Materials Letters 9, 269, 1990; COD 1537729). The relaxed volume is 17.3% larger. In the measured cell, the relaxed fractional coordinates put every atom within 0.10 Å of its measured place."], "notes_on_the_results": {"notes": ["Relaxed TlInTe₂: space group I4/mcm, 8 atoms in the primitive cell, 37.85 Å³ per atom, 6.30 g/cm³", "Neighbours: Tl has 2 Tl at 3.73 Å (180° apart). In has 4 Te at 2.88 Å [InTe₄ tetrahedron, angles 99 to 115°]. Te has 2 In at 2.88 Å (81° apart). The shortest In–In distance is 3.73 Å.", "The strongest bonds, judged by their lengths, form chains, and the shortest contact between those is Tl–Te at 3.82 Å.", "Formation energy: −0.392 eV per atom, from hcp Tl (space group P6_3/mmc), tetragonal In (space group I4/mmm) and trigonal Te (space group P3_121).", "Magnetism: no moments survive from a start with parallel spins.", "Band gap (RPBE): 0.97 eV, indirect, from the zone-boundary point k = (1, 0, 0) to a point near k = (0.5, 0.5, 0.25). The least direct gap is 1.02 eV, at the zone-boundary point k = (1, 0, 0). Spin–orbit coupling, which is left out, may narrow or close this gap. In our tests on 202 insulators with thallium, pooled over methods from PBE and r²SCAN to hybrids and G₀W₀, it took 0.15 eV off the gap in the median, and up to 1.0. Here k is in the reciprocal axes of the conventional cell."]}, "run_times": {"this_calculation": ["RPBE single point (8 atoms, 32 k-points, spin-polarised): 12 s on 4 vCPUs (Intel Xeon).", "RPBE relaxation, 2 runs (8 atoms): 19 s (5×5×5 k-mesh, 2 steps) and 38 s (4×4×4 k-mesh, 8 steps) on 4 vCPUs (Intel Xeon).", "RPBE single point with band energies, 3 runs (8 atoms, 3×3×3 k-mesh): from 4 s (bands at 12 k-points) to 15 s (bands at 37 k-points) on 4 vCPUs, summing to 25 s.", "Together these used 6.3 vCPU-minutes."]}}